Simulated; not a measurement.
{"formula": "Ca2Pd2Ga", "space_group": "C2/c", "property": "surface energy and work function", "of": {"face": "(0 0 1)", "termination": "half a plane of Ga, with Ca at 0.76 Å beneath it as cut"}, "method": {"name": "r²SCAN on a slab", "program": "dft", "known_error": "In our r²SCAN tests, work functions were 0.2 eV too low on average and up to 0.7 (37 faces of 16 crystals), and five elements' mean surface energies within 21% of measurement; compounds' are untested."}, "notes": ["The surface stress is rough: in our test on one face of a metal, it went from 0.8 to 1.9 N/m with the mesh and the thickness.", "The cut leaves half of one plane on each side, and a face that ends in a whole plane can have very different values.", "The cut breaks 14.3 Ca–Ga (3.37 to 3.40 Å), 14.3 Ca–Pd (3.08 to 3.10 Å), 10.7 Ca–Ca (3.61 to 3.65 Å) and 7.1 Pd–Ga (2.53 to 2.58 Å) bonds per nm², for the two new faces together.", "The slab is bare and stoichiometric. A learned potential (PET-OMat) chose its cut and starting positions, from which r²SCAN relaxed it. A reconstruction may have been missed, and no other thickness was tried."], "structure": {"cell": {"a": 9.877, "b": 5.682, "c": 7.802, "beta": 103.09}, "sites": [["Ca", "8f", 0.1499, 0.1359, 0.1497], ["Pd", "8f", 0.1278, 0.3679, 0.5026], ["Ga", "4e", 0, 0.6337, 0.25]], "relaxed_in": "r²SCAN", "starting_structure": "a calculated one from the Materials Project", "slab": {"atoms": 40, "thickness_A": 15.2, "surface_cell": {"a": 5.68, "b": 9.88, "gamma": 90.0}}}, "values": {"surface_energy_J_per_m2": 1.07, "work_function_eV": 3.03, "tensile_surface_stress_averaged_over_directions_N_per_m": 1.1, "outer_atoms_move_out_from_slab_middle_A": {"Ga": -0.21}}, "ground_state": {"method": "r²SCAN", "program": "dft", "energy_above_hull_meV_per_atom": 0, "magnetic_order": "none"}, "notes_on_the_results": {"notes": ["Another cut of this face gives 1.1 J/m², as the mean of its two sides.", "Another cut of this face gives 1.07 J/m², as the mean of its two sides."]}, "run_times": {"this_property": ["The learned potential PET-OMat, first guess at the structure, which DFT may not use (10 atoms): 11 s on 4 vCPUs (Intel Xeon).", "The learned potential PET-OMat, screening and relaxations of candidate slabs, 3 runs (at most 112 atoms): from 46 s (1 face) to 2.3 min (15 faces) on 16 vCPUs (AMD EPYC), summing to 4.0 min.", "r²SCAN relaxation in a fixed cell, 5 runs (cell with vacuum, 4 steps): from 45 s (30 atoms, 35 k-points) to 1.9 min (40 atoms, 28 k-points) on 16 vCPUs (AMD EPYC), summing to 6.0 min.", "r²SCAN single point, 10 runs: from 20 s (10 atoms, 900 k-points) to 2.6 min (40 atoms, 60 k-points, cell with vacuum) on 16 vCPUs (AMD EPYC), summing to 12 min.", "Together these used 5.8 vCPU-hours.", "These runs were for 5 cuts of its faces together."]}}